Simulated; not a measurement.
{"formula": "Ag2HgSnTeSe3", "space_group": "Cm", "property": "orbital make-up of the electronic states", "method": {"name": "r²SCAN+rVV10, with Löwdin's projections of the states", "program": "our DFT code", "known_error": "In our tests on 61 crystals, our DFT code and VASP agreed within 0.05 eV on a centre and 1 point on a share nine times in ten, but another choice of orbitals often changes a share by 10 to 60% of itself, and typically moves a centre by 0.1 eV, or by 0.3 for an early metal's d and 0.7 for a metal's p."}, "notes": ["Our DFT code projects the states on free atoms' orbitals, made orthogonal by Löwdin's method, and our own script averages over energy, so counts and shares are approximate.", "A shell's centre is the mean energy of the middle 80% of its filled states, over all its element's atoms, and its marks are the means around their 10% and 90% points. Its count includes its share of the bonds, so a formally empty shell has one too.", "Energies are from the Fermi level, and states are counted down to −12 eV, or −17 for Hg 5d, Sn 5s, Sn 5p, Te 5s, Te 5p and Se 4p. A shell may have gaps between its marks, so its centre is a mean and needn't be a level. Weight in a distant band can pull a mark far out, and the centre too.", "Densities of states are of both spins, and are converged to about 5%, except beside narrow peaks and in dips. Those at the Fermi level are averaged over about 0.1 eV, so beside a steep edge they take in its tail.", "The rest of the states lies in shells that aren't named, such as most elements' outer s, or in no orbital, as between the atoms. Most metals' empty p shells aren't projected on, so their neighbours' counts and shares take in part of that weight.", "These states are calculated without spin–orbit coupling, which would split Hg 5d, Se 4p, Sn 5p and Te 5p.", "The remaining notes are on the crystal's structure and ground state.", "r²SCAN+rVV10 puts Cu's and Ag's filled d levels too high, so such a compound's gap is typically 0.6 to 1.1 eV too narrow, and can close."], "structure": {"cell": {"a": 8.707, "b": 8.533, "c": 7.53, "beta": 124.41}, "sites": [["Ag", "4b", 0, 0.227, 0], ["Hg", "2a", 0.4579, 0, 0.4823], ["Sn", "2a", 0.9615, 0, 0.4821], ["Te", "2a", 0.3464, 0, 0.762], ["Se", "2a", 0.8397, 0, 0.7202], ["Se", "4b", 0.3601, 0.2593, 0.2341]], "relaxed_in": "r²SCAN+rVV10", "starting_structure": "a calculated one from the Open Quantum Materials Database"}, "values": {"filled_shells": {"Ag 4d": {"electrons_per_atom": 9.8, "centre_eV": -3.74, "lower_mark_eV": -4.6, "upper_mark_eV": -1.9}, "Hg 5d": {"electrons_per_atom": 10.0, "centre_eV": -7.07, "lower_mark_eV": -7.4, "upper_mark_eV": -6.2}, "Sn 5s": {"electrons_per_atom": 1.3, "centre_eV": -8.47, "lower_mark_eV": -13.9, "upper_mark_eV": -5.2}, "Sn 5p": {"electrons_per_atom": 2.1, "centre_eV": null, "lower_mark_eV": null, "upper_mark_eV": -2.1}, "Te 5s": {"electrons_per_atom": 1.8, "centre_eV": -11.46, "lower_mark_eV": -11.7, "upper_mark_eV": -6.8}, "Te 5p": {"electrons_per_atom": 4.6, "centre_eV": -2.72, "lower_mark_eV": -5.6, "upper_mark_eV": -0.6}, "Se 4p": {"electrons_per_atom": 4.7, "centre_eV": -3.09, "lower_mark_eV": -5.9, "upper_mark_eV": -0.9}}, "states_at_the_fermi_level_per_eV_per_atom": 0.005, "mean_states_per_eV_per_atom_in_ranges_from_the_fermi_level": {"−1.5 to 0 eV": 0.51, "−0.3 to 0 eV": 0.12, "0 to 0.3 eV": 0.003, "0 to 1.5 eV": 0.14}, "shares_at_the_fermi_level_percent": {"Se 4p": 42, "Te 5p": 34, "Ag 4d": 18, "Hg 5d": 1, "Sn 5p": 1, "the rest": 3}, "states_at_the_fermi_level_per_eV_per_atom_of_its_element": {"Ag 4d": 0.004, "Hg 5d": 0.001, "Sn 5s": 0.0, "Sn 5p": 0.0, "Te 5s": 0.0, "Te 5p": 0.014, "Se 4p": 0.006}}, "ground_state": {"method": "r²SCAN+rVV10", "program": "our DFT code", "energy_above_hull_meV_per_atom": 33, "magnetic_order": "none"}, "notes_on_the_results": {"notes": ["Part of Sn 5p lies far down, among the s bands, which pull its lower mark down to −13.3 eV, and can pull its centre too, which comes out at −5.32 eV, so neither is given as a value.", "Within 1.5 eV of the Fermi level the density of states, per eV and atom and averaged over about 0.1 eV, is highest (0.76) at the lower end of that range. Within 1.5 eV of the Fermi level it is lowest (0.002) at +0.10 eV."]}, "run_times": {"this_property": ["Our DFT code, r²SCAN+rVV10 single point with density of states (8 atoms, 294 k-points, 1,584-point k-mesh for the density of states): 62 s on 16 vCPUs (AMD EPYC)."]}}